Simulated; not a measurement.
{"formula": "BaCeV2O8", "space_group": "P-3m1", "property": "electric field gradients and quadrupole couplings", "method": {"name": "r²SCAN", "program": "dft", "known_error": "In our tests on 74 crystals, 83 quadrupole couplings of various elements lay typically 10% from the measured ones, and within 25% four times in five, though small ones can be far off."}, "notes": ["The gradients are for atoms at rest. Vzz is the tensor's principal value of largest size. A coupling is the size of eQVzz/h, for the isotope's tabulated quadrupole moment Q (Stone, IAEA, INDC(NDS)-0833, 2021). A site's number counts its element's sites in the structure's order.", "Spin–orbit coupling is left out, which can move the gradients at and beside Ce. In our tests it moved some heavy elements' by next to nothing, and Bi's in Bi₂Se₃ by over half.", "The remaining notes are on the crystal's structure and ground state.", "In our tests on thirteen oxides of pentavalent V, the gap in r²SCAN was from 13% narrower than the measured one to 30% wider, and more often wider."], "values": {"sites": {"Ba": {"Vzz_1e21_V_per_m2": -15.8, "asymmetry": 0.0, "isotope": "137Ba", "quadrupole_coupling_size_MHz": 89.9, "highest_NQR_line_MHz": 45.0}, "Ce": {"Vzz_1e21_V_per_m2": -23.4, "asymmetry": 0.0}, "V": {"Vzz_1e21_V_per_m2": -0.76, "asymmetry": 0.0, "Vzz_axis": "along c (towards a neighbouring O)", "isotope": "51V", "quadrupole_coupling_size_MHz": 0.951, "highest_NQR_line_MHz": 0.204}, "O1": {"Vzz_1e21_V_per_m2": -0.31, "asymmetry": 0.0, "isotope": "17O", "quadrupole_coupling_size_MHz": 0.191, "highest_NQR_line_MHz": 0.057}, "O2": {"Vzz_1e21_V_per_m2": 2.55, "asymmetry": 0.28, "isotope": "17O", "quadrupole_coupling_size_MHz": 1.58, "highest_NQR_line_MHz": 0.466}}}, "structure": {"cell": {"a": 5.722, "c": 7.555}, "sites": [["Ba", "1a", 0, 0, 0], ["Ce", "1b", 0, 0, 0.5], ["V", "2d", "1/3", "2/3", 0.2303], ["O", "2d", "1/3", "2/3", 0.0133], ["O", "6i", 0.1675, 0.8325, 0.3028]], "relaxed_in": "r²SCAN", "starting_structure": "a calculated one from the Alexandria database"}, "ground_state": {"method": "r²SCAN", "program": "dft", "energy_above_hull_meV_per_atom": 30, "magnetic_order": "none"}, "notes_on_the_results": {"notes": ["By Löwdin's projections, V's d orbitals hold 3.28 electrons, and dxy + dx²−y² − (dxz + dyz)/2 − dz² is −0.13, with z along the axis of Vzz. These counts move charge from anions to cations, so they compare only between sites with like neighbours, and to about 0.03 electron. A positive imbalance makes Vzz more positive, but uneven p orbitals, which aren't counted, often outweigh it."]}, "run_times": {"this_property": ["r²SCAN single point with electric field gradients (12 atoms, 240 k-points): 20 s on 4 vCPUs (AMD EPYC).", "r²SCAN single point (12 atoms, 240 k-points): 23 s on 4 vCPUs (AMD EPYC).", "Together these used 2.9 vCPU-minutes."]}}